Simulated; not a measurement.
{"title": "On LaF₃(0001), Hacac hands one acac to one La atom, and leaves with one of the surface's halogen atoms", "sort": "barrier of a ligand exchange", "process": "A model of a step in thermal atomic layer etching. Materials and reagents are varied systematically, so this pair needn't be a known or workable etch.", "equation": "F* + Hacac → acac* + HF", "notation": "A star marks what is bound to the surface. Each gas is the one written molecule, though some would condense or form dimers, as those of Al and Ga do strongly. acac is acetylacetonate.", "surface": "LaF₃(0001). The reacting atom is one of the top La atoms, chosen for its low coordination. It starts with 9 F as neighbours, of which no F is terminal. Only paths that hand the ligand to that atom were searched.", "series": [{"series": "On fluorides and fluorinated surfaces, Hacac hands one acac to a metal atom, and leaves with one of the surface's halogen atoms", "what_changes": "the surface", "here": "LaF₃(0001)"}, {"series": "On LaF₃(0001), a reagent hands one acac to one La atom, and leaves with one of the surface's halogen atoms", "what_changes": "the reagent", "here": "Hacac"}, {"series": "On LaF₃(0001), HL hands one L to one La atom, and leaves with one of the surface's halogen atoms", "what_changes": "the ligand L", "here": "acac"}], "method": {"slab": "The slab was cut from the crystal, at r²SCAN+rVV10's lattice, as a stoichiometric and nonpolar one whose ending the learned potential PET-MAD chose. Both its sides were relaxed in r²SCAN+rVV10 before its lowest atoms were held. For this record DFT relaxed all but the 24 held atoms of the slab's 108 (La₂₇F₈₁), in a periodic cell of 12.39 by 12.39 Å at 60° (1.33 nm²) that is 27.5 Å high.", "dft": "Plane-wave PAW DFT, with a cutoff of 570 eV (around which the plane waves fade out), the Γ point alone, Gaussian smearing of 0.02 eV and a dipole correction. Each gas is one molecule in a box, at the same cutoff. Structures were converged on r²SCAN+rVV10's own forces, to 0.03 eV/Å unless a doubt says otherwise, by our optimiser, in which a learned potential only chooses the next point. Each energy is then a single point with a search for lower electronic states, magnetic ones included. The values in HSE06-D3(BJ), rev-vdW-DF2, RPBE and ωB97M-V are such single points on r²SCAN+rVV10's structures, and not those methods' own minima or saddles. RPBE has no dispersion term, so can put a state that dispersion binds, as it does a large adsorbed molecule, far too high.", "search": "Paths were searched with the potential PET-MAD (PET-MAD-S 1.6, learned from r²SCAN without spin), with D3(BJ) added. From 32 choices of reacting atoms it relaxed 249 poses with the bonds half made, tried to climb from 55 of them to saddles, and drove the bonds from 20 other starts, and found 9 paths, repeats included. The choices were of these sorts: H goes to a bridging F of the same La atom; H goes to a bridging F that isn't bonded to that La atom. 3 of the lowest paths were then tried in DFT. The record gives one that runs downhill from the gas if there is one, and otherwise the lowest, preferring those without side reactions. Each saddle has a negative curvature in DFT, and was followed down on both sides. A lower path, or another reaction altogether, may exist. Any barrier between the gas and the path's start wasn't searched for in DFT. Where a path's products lie above its saddle, it was ranked mostly by their energy in the potential. The potential also searched for deeper bound states, from about 30 starts in which the ligand had already passed. In r²SCAN+rVV10, none had a rise to the products over 0.1 eV above the path's largest.", "zero_point_terms": "They are harmonic, from the vibrations of 18 atoms at and around the reacting bonds, with all the others held.", "warnings": "The optimiser's points go through the program's interface for dynamics, which can warn of a trajectory's energy whenever the search jumps to an unrelated structure. A real change of electronic state at a given structure shows against its single point, and is then listed as a doubt."}, "known_errors": ["This sort missed our check against the temperatures at which chlorosilanes begin to exchange Cl for F on fluoride powders, which tests only an order. Over 14 cases, the path's highest point over the free reagent in r²SCAN+rVV10 put 16 of 22 like pairs (73%) in the measured order, where the mark was 75% and chance gives 50%. No other reagent or sort of surface was tested. Si(CH₃)₄, which doesn't react, lay above SiCl₄ on 5 of the 5 fluorides that have both values, where the mark was 5 of 6. No single step's measured barrier was found.", "A search with twice the effort and another seed led DFT to a highest saddle or a product over 0.1 eV lower in 8 of 28 repeated cases (by up to 1.19 eV), and to another sort of outcome in 3. On bare oxides alone, it found a lower one in 4 of 7. A finer k-mesh changed 14 cases' energies by 0.003 eV on average (0.4% of their mean size), and by at most 0.01.", "Molecules and crystals passed our check of the changes between like cases, against measured or tabulated enthalpies, which include the vibrations that these energies lack. r²SCAN+rVV10's mean errors, with their shares of the enthalpies' mean size, were 0.17 eV (5%) for 19 sublimations of halides, 0.10 eV (9%) for 13 gaseous dimers and adducts, 0.31 eV (33%) for 9 gas reactions that each exchange two to four F for Cl (half of it from InF₃ alone) and 0.33 eV (35%) for 4 reactions that form gaseous acetylacetonates. In the first two groups its values mostly lie above the enthalpies. On r²SCAN+rVV10's structures the four shares were 4, 8, 50 and 52% in HSE06-D3(BJ); 11, 10, 39 and 46% in rev-vdW-DF2; 43, 42, 41 and 53% in RPBE; 4, 5, 35 and 24% in ωB97M-V.", "Energies are electronic ones, extrapolated to no smearing, with no zero-point, thermal or entropy terms and no spin–orbit coupling. They hold for this slab and coverage, and the slab's size wasn't varied for this case."], "doubts": ["Some of these results are doubtful; see the notes after them."], "reacting_bonds": {"site_and_mechanism": "H goes to a bridging F of the same La atom", "bonds_to_form": ["O110–La27", "H109–F99"], "bonds_to_break": ["H109–O116"], "bonds_free_to_break_or_stay": ["F99–La27"]}, "outcome": "One saddle was found on the path. The step's largest rise is from the adsorbed complex to the products apart.", "values": [{"quantity": "barrier", "definition": "The energy of the saddle less that of the adsorbed complex. The path itself starts 0.54 eV above the latter, and no barrier between those two was calculated.", "eV": {"r²SCAN+rVV10": 1.05, "HSE06-D3(BJ)": 0.93, "rev-vdW-DF2": 0.91, "RPBE": 0.74, "ωB97M-V": 1.05}, "agreement": "The slab's 4 methods with dispersion span 0.14 eV, or 13% of r²SCAN+rVV10's value.", "zero_point_term_to_add_eV": {"r²SCAN+rVV10": -0.08}}, {"quantity": "saddle's energy from the gas", "definition": "The energy of the saddle less that of the reactants apart. It's negative where the saddle lies below the gas's level.", "eV": {"r²SCAN+rVV10": -0.25, "HSE06-D3(BJ)": -0.35, "rev-vdW-DF2": -0.15, "RPBE": 0.78, "ωB97M-V": -0.32}, "agreement": "The slab's 4 methods with dispersion agree on the sign, and span 0.20 eV, or 80% of r²SCAN+rVV10's value. RPBE, without dispersion, has the opposite sign to r²SCAN+rVV10.", "zero_point_term_to_add_eV": {"r²SCAN+rVV10": -0.01}}, {"quantity": "reverse barrier", "definition": "The energy of the saddle less that of the path's end.", "eV": {"r²SCAN+rVV10": 0.18, "HSE06-D3(BJ)": 0.2, "rev-vdW-DF2": 0.21, "RPBE": 0.24, "ωB97M-V": 0.14}, "agreement": "The slab's 4 methods with dispersion span 0.07 eV, or 39% of r²SCAN+rVV10's value.", "zero_point_term_to_add_eV": {"r²SCAN+rVV10": 0.02}}, {"quantity": "largest rise", "definition": "Each method's own largest rise from one state to a later one, between the reactants and the products, among the states that it calculated. In r²SCAN+rVV10 it's from the adsorbed complex to the products apart.", "eV": {"r²SCAN+rVV10": 1.71, "HSE06-D3(BJ)": 1.6, "rev-vdW-DF2": 1.56, "RPBE": 1.32, "ωB97M-V": 1.6}, "agreement": "The slab's 4 methods with dispersion span 0.15 eV, or 9% of r²SCAN+rVV10's value.", "zero_point_term_to_add_eV": {"r²SCAN+rVV10": -0.13}}, {"quantity": "adsorption energy", "definition": "The energy of the adsorbed complex less that of the reactants apart. It's negative where the gas binds, before it reacts. Only places near the reacting sites were searched.", "eV": {"r²SCAN+rVV10": -1.3, "HSE06-D3(BJ)": -1.28, "rev-vdW-DF2": -1.06, "RPBE": 0.03, "ωB97M-V": -1.38}, "agreement": "The slab's 4 methods with dispersion agree on the sign, and span 0.32 eV, or 25% of r²SCAN+rVV10's value.", "zero_point_term_to_add_eV": {"r²SCAN+rVV10": 0.06}}, {"quantity": "reaction energy", "definition": "The energy of the products apart less that of the reactants apart. It's negative where the step releases energy. The surface after was relaxed from this path's end, and may not be in its lowest form.", "eV": {"r²SCAN+rVV10": 0.42, "HSE06-D3(BJ)": 0.32, "rev-vdW-DF2": 0.5, "RPBE": 1.32, "ωB97M-V": 0.23}, "agreement": "The slab's 4 methods with dispersion agree on the sign, and span 0.27 eV, or 64% of r²SCAN+rVV10's value. RPBE, without dispersion, has the same sign as r²SCAN+rVV10.", "zero_point_term_to_add_eV": {"r²SCAN+rVV10": -0.06}}, {"quantity": "reaction energy before anything leaves", "definition": "The energy of the path's end less that of the reactants apart.", "eV": {"r²SCAN+rVV10": -0.43, "HSE06-D3(BJ)": -0.55, "rev-vdW-DF2": -0.36, "RPBE": 0.54, "ωB97M-V": -0.46}, "agreement": "The slab's 4 methods with dispersion agree on the sign, and span 0.19 eV, or 44% of r²SCAN+rVV10's value. RPBE, without dispersion, has the opposite sign to r²SCAN+rVV10.", "zero_point_term_to_add_eV": {"r²SCAN+rVV10": -0.04}}, {"quantity": "desorption energy of what leaves", "definition": "The energy of the products apart less that of the path's end. It includes the surface's relaxation afterwards, and no barrier to it was searched for.", "eV": {"r²SCAN+rVV10": 0.85, "HSE06-D3(BJ)": 0.87, "rev-vdW-DF2": 0.86, "RPBE": 0.78, "ωB97M-V": 0.69}, "agreement": "The slab's 4 methods with dispersion agree on the sign, and span 0.18 eV, or 21% of r²SCAN+rVV10's value. RPBE, without dispersion, has the same sign as r²SCAN+rVV10.", "zero_point_term_to_add_eV": {"r²SCAN+rVV10": -0.03}}, {"quantity": "reaction energy once the surface has settled", "definition": "The same equation's energy, with the surface after in the lowest form that a separate search found for the ligand on that atom. It was relaxed by DFT, at a cutoff of 570 eV throughout, and no path to it was calculated. This record's doubts don't cover that form.", "eV": {"r²SCAN+rVV10": -0.02, "rev-vdW-DF2": 0.06, "RPBE": 0.73, "HSE06-D3(BJ)": -0.16, "ωB97M-V": -0.13}, "agreement": "The slab's 4 methods with dispersion disagree on the sign, and span 0.22 eV."}], "rate_constants": {"about": "log₁₀ of rates in s⁻¹ over one saddle at one site, by harmonic transition-state theory. Each takes its method's energies, and r²SCAN+rVV10's quantum vibrations of the atoms that the zero-point terms cover, with those under 50 cm⁻¹ raised to that. The spread is that of the methods with dispersion. It isn't the whole error, since tunnelling, other paths, anharmonic motion and the other atoms' entropy are left out. None is given where a barrier is too low for the theory, or from a molecule that the method binds by under 3kT. They haven't been checked against measurements, and aren't rates of growth or etching.", "tables": [{"of": "From the gas over the saddle. It's for a free site and an ideal gas at 1 Torr, and holds while adsorbed molecules mostly desorb again. None is given where they would mostly fill the site. The products lie above this saddle, so the whole step can be far slower.", "rates": [{"celsius": 150, "log10_per_second": {"r²SCAN+rVV10": null, "HSE06-D3(BJ)": null, "rev-vdW-DF2": 1.4, "RPBE": -9.6, "ωB97M-V": null}}, {"celsius": 250, "log10_per_second": {"r²SCAN+rVV10": 2.2, "HSE06-D3(BJ)": 3.1, "rev-vdW-DF2": 1.2, "RPBE": -7.7, "ωB97M-V": 2.8}, "spread_in_decades": 1.9}, {"celsius": 350, "log10_per_second": {"r²SCAN+rVV10": 1.9, "HSE06-D3(BJ)": 2.7, "rev-vdW-DF2": 1.1, "RPBE": -6.4, "ωB97M-V": 2.5}, "spread_in_decades": 1.6}]}, {"of": "From the adsorbed complex over the saddle. The molecule can desorb instead, so this doesn't rank gases by how readily they react. The products lie above this saddle, so the whole step can be far slower.", "rates": [{"celsius": 150, "log10_per_second": {"r²SCAN+rVV10": 1.6, "HSE06-D3(BJ)": 3.0, "rev-vdW-DF2": 3.3, "RPBE": null, "ωB97M-V": 1.6}, "spread_in_decades": 1.7}, {"celsius": 250, "log10_per_second": {"r²SCAN+rVV10": 3.9, "HSE06-D3(BJ)": 5.1, "rev-vdW-DF2": 5.3, "RPBE": null, "ωB97M-V": 3.9}, "spread_in_decades": 1.4}, {"celsius": 350, "log10_per_second": {"r²SCAN+rVV10": 5.5, "HSE06-D3(BJ)": 6.5, "rev-vdW-DF2": 6.6, "RPBE": null, "ωB97M-V": 5.4}, "spread_in_decades": 1.2}]}, {"of": "Backwards from the path's end over the saddle. The molecule can desorb instead, so this doesn't rank gases by how readily they react.", "rates": [{"celsius": 150, "log10_per_second": {"r²SCAN+rVV10": 10.1, "HSE06-D3(BJ)": 10.0, "rev-vdW-DF2": 9.8, "RPBE": 9.5, "ωB97M-V": 10.7}, "spread_in_decades": 0.9}, {"celsius": 250, "log10_per_second": {"r²SCAN+rVV10": 10.7, "HSE06-D3(BJ)": 10.6, "rev-vdW-DF2": 10.4, "RPBE": 10.1, "ωB97M-V": 11.1}, "spread_in_decades": 0.7}, {"celsius": 350, "log10_per_second": {"r²SCAN+rVV10": 11.1, "HSE06-D3(BJ)": 11.0, "rev-vdW-DF2": 10.8, "RPBE": 10.6, "ωB97M-V": 11.4}, "spread_in_decades": 0.6}]}]}, "notes": ["The potential also found a route to the products apart with no saddle, whose top it puts at +0.0 eV, so the gas may be able to leave without crossing this one."], "states": {"about": "All of these are r²SCAN+rVV10's, unless a key names another method. An atom's number is its place in the cell, and a bonded neighbour is any atom within about 1.3 times the sum of the covalent radii, which at a saddle can be a mere contact. Energies count from the surface before the step, with any arriving gas far away. An imaginary wavenumber is from DFT's curvature along a direction that the optimiser's model gave, so its size is a lower limit. Stiff vibrations are the harmonic ones above 1300 cm⁻¹, of the atoms around the reacting bonds alone. A slab's gap and edges are those of the whole thin slab at its k-points, surface states and underside included, so they aren't the material's own. Where a molecule has no bound empty level, its LUMO is a state of its box. The dipole is the whole cell's, and is positive where its positive end is on top.", "in_order": [{"state": "the surface before the step", "is": "a minimum", "lengths_Å": {"F99–La27": 2.43}, "bonded_neighbours_Å": {"La27": "9 F at 2.37 to 2.97", "F99": "La14 2.37, La27 2.43"}, "bader_charges_e": {"La27": 2.39, "F99": -0.79}, "gap_eV": {"r²SCAN+rVV10": 6.93, "HSE06-D3(BJ)": 9.03}, "band_edges_from_the_vacuum_eV": {"r²SCAN+rVV10": {"highest_filled": -8.97, "lowest_empty": -2.04}, "HSE06-D3(BJ)": {"highest_filled": -10.03, "lowest_empty": -1.0}}, "dipole_e_Å": 0.01}, {"state": "the arriving gas", "is": "a molecule of C₅H₈O₂", "lengths_Å": {"H109–O116": 1.03}, "bonded_neighbours_Å": {"H109": "O116 1.03", "O110": "C111 1.25", "O116": "H109 1.03, C114 1.31"}, "bader_charges_e": {"H109": 0.64, "O110": -1.2, "O116": -1.2}, "homo_lumo_gap_eV": {"r²SCAN+rVV10": 4.08, "HSE06-D3(BJ)": 4.96}}, {"state": "the adsorbed complex", "is": "a minimum off the path, the lowest that was found with the gas whole, which may lie at another site", "energy_eV": -1.3, "lengths_Å": {"H109–O116": 1.0, "O110–La22": 2.58, "O116–La27": 2.86}, "bonded_neighbours_Å": {"La22": "8 F at 2.42 to 2.62, O110 2.58", "La27": "9 F at 2.42 to 3.07, O116 2.86", "H109": "O116 1.00", "O110": "C111 1.25, La22 2.58", "O116": "H109 1.00, C114 1.33, La27 2.86"}, "bader_charges_e": {"La22": 2.4, "La27": 2.39, "H109": 0.66, "O110": -1.24, "O116": -1.22, "sum over the atoms from the gas": 0.05}, "gap_eV": {"r²SCAN+rVV10": 4.05, "HSE06-D3(BJ)": 4.93}, "dipole_e_Å": 0.62, "other_bonds_since_the_reactants": "La22–O110 and La27–O116 formed"}, {"state": "the path's start", "is": "a minimum", "energy_eV": -0.76, "lengths_Å": {"O110–La27": 2.58, "H109–F99": 2.76, "H109–O116": 1.01, "F99–La27": 2.4}, "other_bonds_since_the_reactants": "La7–F91, La7–O116, La14–F96, La16–F92, La19–F98 and La22–F95 formed, and La3–F33, La7–F92, La16–F57, La19–F64, La22–F56 and La27–F98 parted"}, {"state": "the saddle", "is": "a saddle", "energy_eV": -0.25, "lengths_Å": {"O110–La27": 2.38, "H109–F99": 0.97, "H109–O116": 1.93, "F99–La27": 3.78}, "angles_deg": {"F99–La27–O110": 42, "O116–H109–F99": 136, "La27–F99–H109": 56}, "imaginary_wavenumber_per_cm": 499, "bonded_neighbours_Å": {"La27": "O110 2.38, F85 2.41, F75 2.41, F87 2.41, F83 2.43, F86 2.45, F84 2.54, F65 2.55", "F99": "H109 0.97, La14 2.52", "H109": "F99 0.97", "O110": "C111 1.28, La27 2.38", "O116": "C114 1.27, La7 2.50"}, "bader_charges_e": {"La27": 2.38, "F99": -0.78, "H109": 0.75, "O110": -1.28, "O116": -1.25}, "gap_eV": {"r²SCAN+rVV10": 3.71, "HSE06-D3(BJ)": 4.56}, "dipole_e_Å": 0.34, "other_bonds_since_the_reactants": "La7–F91, La7–O116, La14–F96, La16–F92 and La19–F98 formed, and La3–F33, La7–F92, La16–F57, La19–F64, La22–F56 and La27–F98 parted"}, {"state": "the path's end", "is": "a minimum", "energy_eV": -0.43, "lengths_Å": {"O110–La27": 2.53, "H109–F99": 1.13, "H109–O116": 2.57, "F99–La27": 3.65}, "bonded_neighbours_Å": {"La27": "F75 2.38, F85 2.38, F87 2.40, F83 2.41, F86 2.45, F65 2.52, F84 2.52, O110 2.53", "F99": "H109 1.13, La14 2.40", "H109": "F99 1.13, O110 1.21", "O110": "H109 1.21, C111 1.31, La27 2.53", "O116": "C114 1.25, La7 2.44"}, "bader_charges_e": {"La27": 2.39, "F99": -0.77, "H109": 0.7, "O110": -1.27, "O116": -1.24}, "gap_eV": {"r²SCAN+rVV10": 3.73, "HSE06-D3(BJ)": 4.6}, "dipole_e_Å": 0.44, "other_bonds_since_the_reactants": "La7–F91, La7–O116, La14–F96, La16–F92, La19–F98, La22–F95 and H109–O110 formed, and La3–F33, La7–F92, La16–F57, La19–F64, La22–F56 and La27–F98 parted"}, {"state": "the surface after the step", "is": "a minimum", "lengths_Å": {"O110–La27": 2.5}, "bonded_neighbours_Å": {"La27": "F85 2.34, F75 2.36, F87 2.41, F83 2.45, F86 2.47, F65 2.58, F84 2.59, O110 2.50", "O110": "C111 1.29, La27 2.50, La14 2.82", "O116": "C114 1.26, La7 2.49, La14 3.01"}, "bader_charges_e": {"La27": 2.39, "O110": -1.29, "O116": -1.27}, "gap_eV": {"r²SCAN+rVV10": 3.73, "HSE06-D3(BJ)": 4.59}, "band_edges_from_the_vacuum_eV": {"r²SCAN+rVV10": {"highest_filled": -6.12, "lowest_empty": -2.39}, "HSE06-D3(BJ)": {"highest_filled": -6.57, "lowest_empty": -1.98}}, "dipole_e_Å": 0.58, "other_bonds_since_the_reactants": "La7–O116, La14–F96, La14–O110, La14–O116, La16–F92, La19–F98 and La22–F95 formed, and La3–F33, La7–F92, La16–F57, La19–F64, La22–F56 and La27–F98 parted"}, {"state": "the leaving gas", "is": "a molecule of HF", "lengths_Å": {"H109–F99": 0.92}, "stiff_vibrations_per_cm": [4093], "bonded_neighbours_Å": {"F99": "H109 0.92", "H109": "F99 0.92"}, "bader_charges_e": {"F99": -0.72, "H109": 0.72}, "homo_lumo_gap_eV": {"r²SCAN+rVV10": 9.74, "HSE06-D3(BJ)": 10.74}}]}, "structures": {"about": "Positions in Å of the reacting groups and the atoms that hold them, with the vacuum along +z. The minima and saddles are r²SCAN+rVV10's. The slab is periodic in its plane, so two bonded atoms may be printed a cell apart.", "the path's start": "La7 6.43 -1.19 14.48; La14 2.05 -1.28 14.58; La27 3.95 2.26 14.48; F99 2.37 0.90 15.68; H109 4.75 0.16 16.86; O110 4.60 1.73 16.92; C111 5.37 2.01 17.88; C112 5.61 3.44 18.24; C113 6.06 0.98 18.57; C114 6.02 -0.32 18.13; C115 6.87 -1.42 18.64; O116 5.23 -0.68 17.13; H117 6.58 3.74 17.83; H118 5.66 3.57 19.32; H119 4.84 4.08 17.81; H120 6.72 1.23 19.39; H121 6.27 -2.30 18.85; H122 7.42 -1.12 19.53; H123 7.59 -1.70 17.86", "the saddle": "La7 6.38 -1.11 14.57; La14 2.12 -1.50 14.50; La27 4.06 2.34 14.42; F99 2.59 -0.31 16.67; H109 3.51 0.00 16.71; O110 4.17 1.70 16.72; C111 4.78 1.84 17.84; C112 4.70 3.19 18.47; C113 5.49 0.81 18.46; C114 5.76 -0.45 17.88; C115 6.73 -1.37 18.56; O116 5.25 -0.85 16.79; H117 5.31 3.28 19.36; H118 3.65 3.39 18.73; H119 4.99 3.95 17.74; H120 5.96 1.04 19.40; H121 6.25 -2.35 18.70; H122 7.09 -1.00 19.51; H123 7.58 -1.53 17.89", "the path's end": "La7 6.37 -1.15 14.56; La14 2.12 -1.47 14.56; La27 4.07 2.34 14.38; F99 2.50 -0.16 16.53; H109 3.37 0.54 16.69; O110 4.09 1.50 16.77; C111 4.81 1.59 17.86; C112 4.96 2.98 18.39; C113 5.40 0.52 18.50; C114 5.63 -0.77 17.94; C115 6.36 -1.79 18.77; O116 5.34 -1.10 16.77; H117 5.55 3.02 19.30; H118 3.98 3.42 18.56; H119 5.44 3.59 17.62; H120 5.85 0.71 19.46; H121 5.80 -2.72 18.75; H122 6.51 -1.47 19.80; H123 7.33 -1.99 18.31"}, "notes_on_the_results": {"doubts": ["The path's start lies 0.54 eV above the adsorbed complex. No path up to it was converged, so a higher saddle may lie there.", "By the path's start, La3–F33 and La16–F57 parted too. The equation doesn't show that, and the energies include it.", "By the saddle, La19–F64 parted too. The equation doesn't show that, and the energies include it.", "By the surface after the step, La22–F95 formed, and La22–F56 parted too. The equation doesn't show that, and the energies include it.", "Another proposed path, which might be lower, came to nothing in DFT. The path has a hump, at which no saddle was found.", "At the path's start F92 has already moved 1.2 Å, and bonded to a new metal atom. That move's saddle wasn't sought, and may be the higher one.", "This path leaves the surface 0.44 eV above its lowest form, so its reaction energy, and any rise to its products, overstate what the exchange has to cost."]}, "run_times": ["search for a molecule's low forms with the learned potential OrbMol-v2, 2 runs (2 to 15 atoms): 16 to 105 s each on 8 vCPUs (AMD EPYC).", "search for the step's paths with the learned potential PET-MAD and D3(BJ) (123 atoms): 5,475 s on 16 vCPUs (AMD EPYC).", "r²SCAN+rVV10 relaxation, with the learned potential PET-MAD choosing the steps, 11 runs (108 to 123 atoms): 36 to 203 s each on 16 vCPUs (AMD EPYC, Intel Xeon).", "r²SCAN+rVV10 single point, with a search for lower electronic states, 14 runs (108 to 123 atoms): 63 to 163 s each on 16 vCPUs (AMD EPYC, Intel Xeon).", "r²SCAN+rVV10 relaxation of a molecule in the DFT code, with the learned potential PET-MAD choosing the steps, 3 runs (2 to 15 atoms): 15 to 29 s each on 8 vCPUs (AMD EPYC).", "r²SCAN+rVV10 single point of a molecule in the DFT code, with a search for lower electronic states, 5 runs (2 to 15 atoms): 14 to 48 s each on 8 vCPUs (AMD EPYC).", "r²SCAN+rVV10 search for saddles and their ends in the DFT code, with the learned potential PET-MAD choosing the steps (123 atoms): 10,089 s on 16 vCPUs (AMD EPYC).", "rev-vdW-DF2 single point of a molecule in the DFT code, with a search for lower electronic states, 4 runs (2 to 15 atoms): 14 to 31 s each on 8 vCPUs (AMD EPYC).", "RPBE single point of a molecule in the DFT code, with a search for lower electronic states, 4 runs (2 to 15 atoms): 8 to 18 s each on 8 vCPUs (AMD EPYC).", "HSE06-D3(BJ) single point of a molecule in the DFT code, with a search for lower electronic states, 3 runs (2 to 15 atoms): 13 to 35 s each on 8 vCPUs (AMD EPYC).", "ωB97M-V single point of a molecule in the DFT code, with a search for lower electronic states, 3 runs (2 to 15 atoms): 36 to 111 s each on 8 vCPUs (AMD EPYC).", "rev-vdW-DF2 single point, with a search for lower electronic states, 3 runs (108 to 121 atoms): 46 to 100 s each on 16 vCPUs (AMD EPYC).", "RPBE single point, with a search for lower electronic states, 3 runs (108 to 121 atoms): 44 to 112 s each on 16 vCPUs (AMD EPYC).", "HSE06-D3(BJ) single point, with a search for lower electronic states, 2 runs (108 to 121 atoms): 15 to 29 s each on one H200.", "ωB97M-V single point, with a search for lower electronic states, 3 runs (108 to 121 atoms): 28 to 42 s each on one H200.", "rev-vdW-DF2 single points on 4 structures in the DFT code, with a search for lower electronic states (123 atoms): 389 s on 16 vCPUs (AMD EPYC).", "RPBE single points on 4 structures in the DFT code, with a search for lower electronic states (123 atoms): 211 s on 16 vCPUs (AMD EPYC).", "HSE06-D3(BJ) single points on 4 structures in the DFT code, with a search for lower electronic states (123 atoms): 64 s on one H200.", "ωB97M-V single points on 4 structures in the DFT code, with a search for lower electronic states (123 atoms): 155 s on one H200.", "r²SCAN+rVV10 force constants by finite differences in the DFT code, 5 runs (108 to 123 atoms): 263 to 1,644 s each on 16 vCPUs (AMD EPYC, Intel Xeon).", "r²SCAN+rVV10 force constants by finite differences in the DFT code, 2 runs (2 to 15 atoms): 41 to 389 s each on 8 vCPUs (AMD EPYC).", "search for bound states with the learned potential PET-MAD and D3(BJ) (123 atoms): 401 s on 16 vCPUs (AMD EPYC).", "HSE06-D3(BJ) single point, with a search for lower electronic states (108 atoms): 15 s on one H100.", "search for low forms with the learned potential PET-MAD and D3(BJ) (121 atoms): 2,135 s on 16 vCPUs (AMD EPYC).", "r²SCAN+rVV10 relaxation of a molecule in the DFT code, with the learned potential OrbMol-v2 choosing the steps, 2 runs (2 to 15 atoms): 12 to 28 s each on 16 vCPUs (AMD EPYC).", "HSE06-D3(BJ) single point of a molecule in the DFT code, with a search for lower electronic states (15 atoms): 13 s on one H200.", "ωB97M-V single point of a molecule in the DFT code, with a search for lower electronic states (15 atoms): 21 s on one H200."]}